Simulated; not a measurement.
{"formula": "RhIr3", "space_group": "I4/mmm", "property": "optical response and colour of a metal", "method": {"name": "r²SCAN", "program": "dft", "known_error": "In our tests on 21 metals, its reflectance near 633 nm missed the measured one by 4 percentage points in the median, but by 19 to 28 in copper, TiN and AuAl₂, and in an earlier test by 38 in VN."}, "notes": ["The spectrum is that of independent particles, without local fields or spin–orbit coupling. The free electrons' damping isn't calculated, but taken as 0.1 eV. The transitions between bands are smeared by 0.1 eV, and their lifetimes, which would smooth peaks and dips, are left out.", "A reflectance is a flat surface's at normal incidence, and the colour is that of its mirror reflection in daylight. They and ε are means over polarisations. The film is free-standing and has that mean ε, and the sunlight is AM1.5G. The sphere is far smaller than the wavelength, and a value for a range is a mean over photon energy.", "The lowest plasmon is taken as the first energy at which ε₁ rises through zero with an ε₂ under 2, or under 5 if that zero is sharp."], "structure": {"cell": {"a": 3.83, "c": 7.669}, "sites": [["Rh", "2a", 0, 0, 0], ["Ir", "2b", 0, 0, 0.5], ["Ir", "4d", 0, 0.5, 0.25]], "relaxed_in": "r²SCAN", "starting_structure": "a calculated one from the Materials Project"}, "values": {"unscreened_plasma_energy_of_free_electrons_eV": 9.14, "least_unscreened_plasma_energy_over_polarisations_eV": 8.52, "polarisation_of_plasmon_and_onset": "none, as they are those of the mean ε", "lowest_plasmon_eV": null, "interband_onset_eV": null, "reflectance_percent": {"450 nm": 77, "550 nm": 76, "633 nm": 76, "650 nm": 77}, "permittivity_at_633_nm": {"ε1": -26, "ε2": 37}, "interband_ε2": {"0.5 eV": 133, "0.75 eV": 73, "1 eV": 51, "1.25 eV": 42, "1.5 eV": 40, "2 eV": 36, "3 eV": 17, "5 eV": 4.7}, "plasmonic_quality_−ε1/ε2_at_633_nm": 0.69, "colour_CIELAB": {"L*": 90, "a*": 0, "b*": -1, "C*": 1}, "sunlight_absorbed_by_an_opaque_piece_percent": 19, "daylight_through_a_10_nm_film_percent": 9, "width_of_hyperbolic_range_eV": 0.0, "absorption_of_a_small_sphere_in_water_um2_per_um3": {"400 to 700 nm": 6.6, "700 to 1350 nm": 1.8}, "mean_interband_ε2_from_800_to_2500_nm": 60}, "ground_state": {"method": "r²SCAN", "program": "dft", "energy_above_hull_meV_per_atom": 2, "magnetic_order": "none"}, "notes_on_the_results": {"notes": ["The free electrons' plasma energy is 9.14 eV (9.4 across c and 8.5 along c). The mean ε₁ first rises through zero at 8.79 eV, but with an ε₂ of 2.9 that is too damped to count as a plasmon. With such a loss a zero counts only if its width is under a fifth of its energy, and this one's width is 3.44 eV. The mean ε has no plasmon up to 24 eV.", "The mean ε₂ of the transitions between bands is already over 1 at 0.3 eV, the lowest energy that is looked at, so no onset is given.", "The absorption of a small sphere of it in water has no strong, clear peak between 0.5 and 5 eV, but rises to 43 μm² per μm³ by 5 eV. The sphere's plasmon needs ε₁ near −3.5 and a small ε₂."]}, "run_times": {"this_property": ["r²SCAN single point with independent-particle optics (4 atoms, 1,024 k-points, 39 empty bands): 3.3 min on 4 vCPUs (AMD EPYC)."]}}